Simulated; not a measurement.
{"formula": "C10H12O2", "space_group": "P-1", "property": "spin–orbit splittings at the band edges", "method": {"name": "r²SCAN with spin–orbit coupling", "program": "dft", "known_error": "In our tests on 11 semiconductors with no atom heavier than tellurium, r²SCAN's split-off energies were typically 5% under the measured ones (in Carrier and Wei, arXiv:cond-mat/0403409), while its gaps are usually too narrow, and its spin splittings have had only one test against measurement (Sakano et al., arXiv:1205.3005)."}, "notes": ["The bands, and so the gap, were made self-consistent with spin–orbit coupling, with no atom moved.", "The crystal has an inversion, which with time reversal keeps every level twofold, so no band's spins are split.", "Coordinates of k are in the reciprocal axes of the conventional cell.", "The remaining notes are on the crystal's structure and ground state.", "In a crystal of molecules, the gap in r²SCAN+rVV10 was typically 35 to 45% narrower than by G₀W₀ in our tests."], "structure": {"cell": {"a": 6.071, "b": 9.806, "c": 11.35, "alpha": 102.63, "beta": 92.68, "gamma": 93.86}, "sites": [["C", "2i", 0.0316, 0.4872, 0.129], ["C", "2i", 0.1577, 0.4024, 0.0266], ["C", "2i", 0.1689, 0.6142, 0.1901], ["C", "2i", 0.1684, 0.0672, 0.7777], ["C", "2i", 0.1892, 0.477, 0.9237], ["C", "2i", 0.2726, 0.9914, 0.8252], ["C", "2i", 0.2862, 0.4594, 0.5421], ["C", "2i", 0.2895, 0.7153, 0.2395], ["C", "2i", 0.297, 0.0969, 0.4906], ["C", "2i", 0.3117, 0.9042, 0.0124], ["C", "2i", 0.3411, 0.608, 0.5261], ["C", "2i", 0.3517, 0.2116, 0.4747], ["C", "2i", 0.3543, 0.0464, 0.0988], ["C", "2i", 0.3997, 0.9028, 0.8875], ["C", "2i", 0.4083, 0.3524, 0.4551], ["H", "2i", 0.0604, 0.3024, 0.9929], ["H", "2i", 0.0747, 0.134, 0.7359], ["H", "2i", 0.1111, 0.3896, 0.2617], ["H", "2i", 0.1088, 0.4306, 0.5271], ["H", "2i", 0.1344, 0.8734, 1.002], ["H", "2i", 0.237, 0.7148, 0.8116], ["H", "2i", 0.276, 0.4134, 0.8517], ["H", "2i", 0.2553, 0.6828, 0.5905], ["H", "2i", 0.2543, -0.0045, 0.5063], ["H", "2i", 0.2898, 0.5762, 0.9561], ["H", "2i", 0.2667, 0.1251, 0.0645], ["H", "2i", 0.3173, 0.3801, 0.0638], ["H", "2i", 0.2869, 0.6169, 0.4352], ["H", "2i", 0.2945, 0.0435, 0.1876], ["H", "2i", 0.3331, 0.4518, 0.6344], ["H", "2i", 0.3986, 0.8033, 0.2841], ["H", "2i", 0.3939, 0.8245, 0.0481], ["H", "2i", 0.4355, 0.3061, 0.2777], ["O", "2i", 0.023, 0.5954, 0.7855], ["O", "2i", 0.3346, 0.3574, 0.3342], ["O", "2i", 0.3876, 0.7622, 0.8182]], "relaxed_in": "r²SCAN+rVV10", "starting_structure": "a measured one from the Crystallography Open Database"}, "values": {"r²SCAN_gap_without_the_coupling_eV": 5.4, "r²SCAN_gap_with_the_coupling_eV": 5.4, "valence_top_at": "zone-boundary point k = (0, 0.5, −0.5)", "conduction_bottom_at": "zone-boundary point k = (0, 0, 0.5)", "valence_spin_splitting_meV": 0, "valence_spin_splitting_coefficient_α_eV_Å": 0, "conduction_spin_splitting_meV": 0, "conduction_spin_splitting_coefficient_α_eV_Å": 0}, "ground_state": {"method": "r²SCAN+rVV10", "program": "dft", "energy_above_hull_meV_per_atom": 311, "magnetic_order": "none"}, "notes_on_the_results": {"notes": ["Without the coupling, neither edge is a threefold level that lies clear of the other bands, so no split-off energy is given.", "The remaining notes are on the crystal's structure and ground state.", "Its volume ends 6% smaller than in the measured structure from which it began. The calculation leaves out thermal and zero-point expansion."]}, "run_times": {"this_property": ["r²SCAN single point, 2 runs (72 atoms): 8 s (16 k-points) and 18 s (72 k-points) on 16 vCPUs (AMD EPYC).", "r²SCAN single point with band energies, 3 runs (72 atoms, 16 k-points): from 9 s (bands at 15 k-points) to 35 s (bands at 82 k-points) on 16 vCPUs, summing to 68 s.", "r²SCAN+SOC single point with band energies (72 atoms, 16 k-points, with a search for the band edges over many further k-points): 28 s on 16 vCPUs (AMD EPYC).", "Together these used 33 vCPU-minutes."]}}